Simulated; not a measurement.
{"formula": "AgAl6", "space_group": "P-1", "property": "optical response and colour of a metal", "method": {"name": "r²SCAN", "program": "dft", "known_error": "In our tests on 21 metals, its reflectance near 633 nm missed the measured one by 4 percentage points in the median, but by 19 to 28 in copper, TiN and AuAl₂, and in an earlier test by 38 in VN."}, "notes": ["The spectrum is that of independent particles, without local fields or spin–orbit coupling. The free electrons' damping isn't calculated, but taken as 0.1 eV. The transitions between bands are smeared by 0.1 eV, and their lifetimes, which would smooth peaks and dips, are left out.", "A reflectance is a flat surface's at normal incidence, and the colour is that of its mirror reflection in daylight. They and ε are means over polarisations. The film is free-standing and has that mean ε, and the sunlight is AM1.5G. The sphere is far smaller than the wavelength, and a value for a range is a mean over photon energy. The dip is the lowest clear local minimum from 390 to 750 nm, and its place is only rough.", "The lowest plasmon is taken as the first energy at which ε₁ rises through zero with an ε₂ under 2, or under 5 if that zero is sharp. The strongest peak of energy loss can lie far higher. Over 8 eV ε₁ often grazes zero, so the plasmon can be many eV wide, and another zero could have counted. Its energy hasn't been tested against measurement.", "The remaining notes are on the crystal's structure and ground state.", "The crystal's structure is within 0.1 Å of space group C2/m."], "caution": "The crystal's structure or ground state is in some doubt; see the notes after the results.", "values": {"unscreened_plasma_energy_of_free_electrons_eV": 9.7, "least_unscreened_plasma_energy_over_polarisations_eV": 9.07, "polarisation_of_plasmon_and_onset": "in the direction in which the crystal conducts best", "lowest_plasmon_eV": 15.57, "interband_onset_eV": null, "reflectance_percent": {"450 nm": 85, "550 nm": 82, "633 nm": 80, "650 nm": 79}, "permittivity_at_633_nm": {"ε1": -32, "ε2": 34}, "dip_in_reflectance": {"wavelength_nm": 670, "reflectance_percent": 79}, "interband_ε2": {"0.5 eV": 164, "0.75 eV": 76, "1 eV": 43, "1.25 eV": 28, "1.5 eV": 23, "2 eV": 32, "3 eV": 10, "5 eV": 1.9}, "plasmonic_quality_−ε1/ε2_at_633_nm": 0.94, "colour_CIELAB": {"L*": 93, "a*": -1, "b*": -2, "C*": 2}, "sunlight_absorbed_by_an_opaque_piece_percent": 14, "daylight_through_a_10_nm_film_percent": 9, "width_of_hyperbolic_range_eV": 0.0, "absorption_of_a_small_sphere_in_water_um2_per_um3": {"400 to 700 nm": 4.8, "700 to 1350 nm": 1.3}, "mean_interband_ε2_from_800_to_2500_nm": 56}, "structure": {"cell": {"a": 4.033, "b": 4.899, "c": 6.346, "alpha": 83.38, "beta": 90.18, "gamma": 66.12}, "sites": [["Ag", "1a", 0, 0, 0], ["Al", "2i", 0.1446, 0.7103, 0.427], ["Al", "2i", 0.2821, 0.4358, 0.8548], ["Al", "2i", 0.43, 0.139, 0.2907]], "relaxed_in": "r²SCAN", "starting_structure": "a calculated one from the Alexandria database"}, "ground_state": {"method": "r²SCAN", "program": "dft", "energy_above_hull_meV_per_atom": 52, "magnetic_order": "none"}, "notes_on_the_results": {"notes": ["The free electrons' plasma energy is 9.70 eV (10.6 along a, 9.4 at 45° from c and 9.1 at 43° from b). The plasmon is given for light polarised in the direction in which the crystal conducts best. With the transitions between bands, the lowest plasmon lies at 15.57 eV, where that polarisation's ε₁ rises through zero and ε₂, with the free electrons' part, is 0.23.", "Up to 8 eV, the mean ε₂ of the transitions between bands has a local peak of 33 at 1.9 eV. For light polarised in the direction in which the crystal conducts best, the ε₂ of the transitions between bands is already over 1 at 0.3 eV, the lowest energy that is looked at, so no onset is given. A clear window, in which it stays under 1 just above the plasmon, is looked for only where the plasmon lies under 5 eV.", "At 633 nm, depending on the polarisation, the reflectance runs from 75 to 84%, a contrast of 9 points.", "The absorption of a small sphere of it in water has no strong, clear peak between 0.5 and 5 eV, but rises to 50 μm² per μm³ by 5 eV. The sphere's plasmon needs ε₁ near −3.5 and a small ε₂.", "The remaining notes are on the crystal's structure and ground state.", "Another structure of this formula, one from Alexandria in space group R-3m, lies 40 meV per atom below the crystal."]}, "run_times": {"this_property": ["r²SCAN single point with independent-particle optics (7 atoms, 576 k-points, 288-point k-mesh for the optics, 56 bands, k·p interpolation between the k-points): 17 s on 16 vCPUs (AMD EPYC)."]}}